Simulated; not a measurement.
{"formula": "Nb2VIr", "space_group": "P4_2/mmc", "property": "magnetic ground state among collinear orders", "method": {"name": "r²SCAN", "program": "dft", "known_error": "On metals of V to Ni other than oxides and halides in our tests, it told rightly whether a magnet has a net moment or is an antiferromagnet in 82 of 96, made strong magnets' net moments 14% too large on average, and gave moments to 13 of 22 that have no magnetic order. Its competing phases and elements may have used any of our builds. Put on one zero, their energies agreed within 0.13 meV per atom in nine of ten, but about one magnetic run in fifty ended in another state."}, "notes": ["The moments are spins alone, and a site's is that within a sphere whose radius is about 0.4 of its atom's shortest bond.", "The values with spin–orbit coupling rest on a further run, with no atom moved and the spins started along c. All the others leave it out.", "Plain r²SCAN's moments in the antiferromagnetic metals that we tested were about right where the measured ones are large, but 1 to 2 μB too high where those are about 2 μB or less. Plain r²SCAN also gives moments, small or large, to many metals that have no magnetic order."], "caution": "Some of these results are doubtful; see the notes after them.", "values": {"magnetic_order": "antiferromagnetic", "kind_of_order_is_decided_in_this_method": false, "net_moment_μB_per_formula_unit": 0.0, "site_moments_μB": {"V": [0.74, -0.74]}, "with_spin_orbit": {"sizes_of_spin_moments_μB": {"V": 0.76}}, "without_it_on_the_same_k_points": {"sizes_of_spin_moments_μB": {"V": 0.79}}, "list_of_orders": [{"order": "the ground state's order (spins opposed in all of the V–V pairs at 2.50 Å and none at 5.05 Å)", "energy_meV_per_magnetic_atom": -5.4}, {"order": "spins opposed in all of the V–V pairs at 2.50 Å and half at 5.05 Å (0.4 μB on V)", "energy_meV_per_magnetic_atom": -0.4}, {"order": "no moments", "energy_meV_per_magnetic_atom": 0}]}, "structure": {"cell": {"a": 5.054, "c": 5.012}, "sites": [["Nb", "4j", 0.2522, 0, 0], ["V", "2f", 0.5, 0.5, 0.25], ["Ir", "2c", 0, 0.5, 0]], "relaxed_in": "r²SCAN", "starting_structure": "a calculated one from the Open Quantum Materials Database"}, "ground_state": {"method": "r²SCAN", "program": "dft", "energy_above_hull_meV_per_atom": 76}, "notes_on_the_results": {"notes": ["By their coarse meshes of k-points, the list's energies can be several meV off.", "The magnetic order is undecided, since the lowest states are too close to rank with confidence. The values are for one of them. Spins are opposed in all of the V–V pairs at 2.51 Å. The spins form alternating (001) layers, 2.5 Å apart. Only some starts reach its moments, and DFT often gives such a metal moments that the real one lacks, so this one's may not be real.", "This is the lowest state found from 13 collinear starts. The list's distances and energies, per V, are from rougher runs with fewer k-points, on the structure relaxed from parallel spins. With the two compared states relaxed and with the full k-points, this state lies 2.6 meV per V below the state without moments."]}}